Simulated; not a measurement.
{"formula": "TbPtP", "space_group": "P-6m2", "property": "optical response and colour of a metal", "method": {"name": "r²SCAN", "program": "our DFT code", "known_error": "In our tests on 21 metals, its reflectance near 633 nm missed the measured one by 4 percentage points in the median, but by 19 to 28 in copper, TiN and AuAl₂, and in an earlier test by 38 in VN."}, "notes": ["The spectrum is that of independent particles, without local fields or spin–orbit coupling. The free electrons' damping isn't calculated, but taken as 0.1 eV. The transitions between bands are smeared by 0.1 eV, and their lifetimes, which would smooth peaks and dips, are left out.", "A reflectance is a flat surface's at normal incidence, and the colour is that of its mirror reflection in daylight. They and ε are means over polarisations. The film is free-standing and has that mean ε, and the sunlight is AM1.5G. The sphere is far smaller than the wavelength, and a value for a range is a mean over photon energy.", "The 4f electrons of Tb are held in the core, so every transition from or to them is missing.", "The lowest plasmon is taken as the first energy at which ε₁ rises through zero with an ε₂ under 2, or under 5 if that zero is sharp. The strongest peak of energy loss can lie far higher. Over 8 eV ε₁ often grazes zero, so the plasmon can be many eV wide, and another zero could have counted. Its energy hasn't been tested against measurement.", "The remaining notes are on the crystal's structure and ground state.", "Tb is calculated as trivalent, with its 4f electrons held in the core, so their moment and levels are left out. Its PAW file is pslibrary's, regenerated with an added f projector that was set by agreement with VASP.", "The ground state's values with spin–orbit coupling are our DFT code's without it, plus the changes that VASP finds in r²SCAN, since our DFT code can't add it with our PAW files that hold 4f electrons in the core."], "caution": "The crystal's structure or ground state is in some doubt; see the notes after the results.", "values": {"unscreened_plasma_energy_of_free_electrons_eV": 4.17, "polarisation_of_plasmon_and_onset": "none, as they are those of the mean ε", "lowest_plasmon_eV": 16.28, "interband_onset_eV": null, "reflectance_percent": {"450 nm": 35, "550 nm": 41, "633 nm": 46, "650 nm": 47}, "permittivity_at_633_nm": {"ε1": 1.9, "ε2": 13}, "interband_ε2": {"0.5 eV": 15, "0.75 eV": 21, "1 eV": 12, "1.25 eV": 5.9, "1.5 eV": 14, "2 eV": 13, "3 eV": 8.5, "5 eV": 11}, "colour_CIELAB": {"L*": 71, "a*": 2, "b*": 7, "C*": 8}, "sunlight_absorbed_by_an_opaque_piece_percent": 54, "daylight_through_a_10_nm_film_percent": 37, "width_of_hyperbolic_range_eV": 0.0, "absorption_of_a_small_sphere_in_water_um2_per_um3": {"400 to 700 nm": 17, "700 to 1350 nm": 7.9}, "mean_interband_ε2_from_800_to_2500_nm": 13}, "structure": {"cell": {"a": 4.109, "c": 3.914}, "sites": [["Tb", "1a", 0, 0, 0], ["Pt", "1d", "1/3", "2/3", 0.5], ["P", "1f", "2/3", "1/3", 0.5]], "relaxed_in": "r²SCAN", "starting_structure": "a calculated one from the Materials Project"}, "ground_state": {"method": "r²SCAN", "program": "our DFT code", "energy_above_hull_meV_per_atom": 0, "magnetic_order_without_4f_moments": "none"}, "notes_on_the_results": {"notes": ["The free electrons' plasma energy is 4.17 eV (4.2 across c and 4.1 along c). The mean ε₁ first rises through zero at 1.17 eV, but with an ε₂ of 6.7 that is too damped to count as a plasmon. The lowest zero that is sharp, or has little loss, is the plasmon at 16.28 eV. By axis, the lowest plasmons are: none under 8 eV (a zero at 1.19 eV is too damped) across c and 1.08 eV along c.", "Up to 8 eV, the mean ε₂ of the transitions between bands has local peaks of 21 at 0.8 eV, 18 at 1.7 eV and 11 at 4.9 eV. It is already over 1 at 0.3 eV, the lowest energy that is looked at, so no onset is given. A clear window, in which it stays under 1 just above the plasmon, is looked for only where the plasmon lies under 5 eV.", "At 633 nm, by axis, ε is −1.4 + 15i across c and 8.5 + 9.9i along c. Depending on the polarisation, it reflects 51% across c and 36% along c, a contrast of 15 points.", "Between 0.5 and 5 eV, a small sphere of it in water absorbs with its most prominent peak at 0.99 eV, where its cross-section for each volume is 19 μm² per μm³ and ε is −3.2 + 2.2i for the polarisation that absorbs most. By 5 eV that cross-section has risen further, to 39. The sphere's plasmon needs ε₁ near −3.5 and a small ε₂.", "From 5.27 eV to 6.10 eV, ε₁ is negative for one polarisation and positive for another, and that is the widest of several such stretches. But to count as hyperbolic it has to be larger in size than ε₂ in both, and no such range is 0.05 eV wide. Within that stretch it comes nearest at 5.76 eV, where ε is −0.58 + 8.5i across c and 3.3 + 6.1i along c.", "The remaining notes are on the crystal's structure and ground state.", "Only estimates put some other structures of this formula higher, so one may still be lower. They rest on stored DFT results in VASP's r²SCAN, shifted by a fit to the scale of our DFT code's r²SCAN. Only the shift depends on structures that a learned potential relaxed."]}, "run_times": {"this_property": ["Our DFT code, r²SCAN single point with independent-particle optics (3 atoms, 11×11×11 k-mesh, 28 empty bands): 10 min on 4 vCPUs (AMD EPYC)."]}}